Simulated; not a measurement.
{"property": "core-level binding energies and their shifts (XPS)", "surface": "bare AlN(10-10)", "species": "H2O2 (hydrogen peroxide), adsorbed whole. 1 of its O is bonded to 1 Al of the surface. It donates 1 hydrogen bond.", "structure_from": "r²SCAN+rVV10 in our DFT code relaxed it, after a search with a learned potential. It's the lowest structure found in which the adsorbate stays whole, but the search also met a lower product of a reaction. In that functional it lies at -1.88 eV from the clean slab and the free adsorbate.", "series": ["Core levels after adsorption of oxidants on bare AlN(10-10), changing the oxidant", "Core levels after adsorption of H2O2 on the bare nonpolar faces of hexagonal semiconductors, changing the compound"], "slab": "The slab was cut from the bulk crystal, with 4 bilayers and a bare, relaxed back. The lowest 2 are held. Here its cell has 48 Al, 48 N, 2 O and 2 H in all, on 0.93 nm², which makes 1.08 of the added species per nm².", "definition": "A binding energy is the energy that takes one electron out of that atom's core shell, with the other electrons relaxed and the nuclei held, as in the main line of an X-ray photoelectron spectrum (XPS). It counts from the clean face's vacuum level, with the substrate's own lines held where they are on the clean face, as spectra are aligned in practice. A measured spectrum counts from the sample's Fermi level, and so lies several eV lower, so it's the distances between the lines here, the substrate's included, that compare with one. A shift is this line less the other, so that a positive one is a higher binding energy. Its initial-state part is the change in the depth of the shell's Kohn–Sham level without a hole, and its final-state part is the rest, which is negative where the hole is better screened. Satellites, multiplets and vibrations are left out.", "method": "Plane-wave PAW DFT in VASP 6.6.1, in r²SCAN, HSE06 and PBEsol, all on that one structure, with a cutoff of 450 eV, real-space projectors, Gaussian smearing of 0.05 eV, the Γ point, and the Coulomb kernel cut off across the vacuum. The PAW files are Al_GW, N_GW, O and H. Each energy is the difference of two self-consistent total energies, with and without the hole (ΔSCF). The hole is spherical and has no spin, and the rest of the core is frozen. The runs have no spin. The electron leaves the slab. Our own classical correction turns the thin slab, with a hole in every cell, into a thick solid with one hole. It treats the hole as a charge in a layered dielectric (after Komsa and Pasquarello, Phys. Rev. Lett. 110, 095505, 2013), whose permittivity is the slab's own answer to a field in r²SCAN. With a hole the bands' fillings are held, with few or no empty bands, so VASP's warnings of too few bands and of their order are expected. The energy is minimised until a step gains under 3 meV, or for at most 16 steps (twice, if those still gain over 30), in PBEsol from the ground state's orbitals, and then in each other functional from the last one's. That aims at the state which grows out of the ground state, though where the hole pulls an empty level down, electrons can drift into it. Charges are Bader's, from critic2, and count the hole's own. They're only a rough guide to a shift, since a hole makes its atom's basin swell, and the border between two atoms of one element moves easily. So a species' gain of Bader electrons overstates what the hole draws from the slab, most of all where its atom is bonded to the surface. A bond here is a distance within about 0.4 Å of the sum of two covalent radii.", "scale": "The calculation gives only differences, so each functional is made to match one measured line of each element, which no shift depends on: O 1s at 539.9 eV in H2O gas (as given by Ozaki et al., 2016); Al 2p3/2 at 72.7 eV from the Fermi level in aluminium (as given by Preobrajenski et al., 2021), with HSE06 made to match r²SCAN on AlCl3 gas instead; N 1s at 405.52 eV in NH3 gas (as given by Jana and Herbert, 2023). ", "known_errors": "Our lab check was on OH, water and small molecules on oxides, half of them on TiO₂. r²SCAN missed 14 measured shifts between two lines of one element in one sample by 0.30 eV on average, or 11% of their mean size (HSE06 by 0.31 eV and PBEsol by 0.29 eV), and by 1.1 at most, and had the right sign in 14 of the 14 of 0.2 eV or more. It missed 4 distances between lines of unlike elements by 0.34 eV on average, or 0.16% (HSE06 by 0.26 eV and PBEsol by 0.53 eV), and by 0.5 at most. That met our own marks. It had no case like this one, with such a species on this sort of substrate, so these values' errors may be larger. The scale of Al is set in a metallic crystal, and carries over to other materials less well. On such scales r²SCAN's binding energies of gases were off from measurements by -0.1 to +0.1 eV for Sn, -1.2 to -0.3 eV for Ti, -1.1 to -0.3 eV for Cr, +0.3 to +0.4 eV for Fe and +0.2 to +0.9 eV for Co (at most 0.3%), and no other element was tested. A distance between such a line and another element's has that error too, and shifts between like compounds should be surer. On the molecules by which we chose the PAW files, r²SCAN's shifts differed on average from those of all-electron PySCF, whose whole core relaxes, by 0.03 eV for O (2%; 8 molecules; 0.05 eV in the final-state part alone), 0.15 eV for Al (6%; 6 molecules; 0.09 eV in the final-state part alone) and 0.04 eV for N (1%; 8 molecules; 0.02 eV in the final-state part alone). In tests on a few insulators and semiconductors, a line moved by 0.03 eV on average and 0.16 at most with the holes twice as far apart, at the same coverage (21 holes, in PBEsol); by 0.03 eV on average and 0.10 at most with a thicker slab (9 holes, in PBEsol); by 0.01 eV on average and 0.08 at most with a finer k-mesh (15 holes, in PBEsol); by 0.03 eV on average and 0.13 at most with a cutoff of 600 eV and exact projectors (9 holes, in r²SCAN). Between our thin slabs of one compound, the distance of the substrate's own lines from each other varies by up to about 0.4 eV (0.7 in SrTiO₃). No shift of a surface species from a free molecule was checked against measurements, and such a one also has the error of the face's vacuum level. The lines are for this coverage, and include the field of the species in the other cells. In three PBEsol tests outside metals, a quarter of the coverage moved a line by 0.14 to 0.37 eV, or 14 to 27% of the species' change to the vacuum level. A line also depends on its structure: bonds 0.02 Å shorter moved one molecule's Hf 4f by 0.22 eV.", "substrate": {"about": "Its own lines are of a hole on one atom near the clean slab's middle, which is only 4 Å under its outermost atoms, moved by their initial-state shifts to the mean of that element's atoms there.", "binding_energy_eV": {"Al 2p3/2": {"r²SCAN": 77.53, "HSE06": 77.4, "PBEsol": 77.48}, "N 1s": {"r²SCAN": 401.11, "HSE06": 401.12, "PBEsol": 401.35}}, "electronic_permittivity_in_the_slab's_middle_in_r²SCAN": 4.4, "change_of_the_vacuum_level_from_the_clean_face's_in_r²SCAN_eV": -0.13}, "lines": [{"line": "O 1s", "atom": "O1", "which_is": "O in H2O2, bonded to H and O, and to Al of the surface", "atoms_like_it_with_itself": 1, "bond_lengths_ang": {"H": [0.97], "O": [1.47], "surface Al": [1.91]}, "height_over_the_clean_face's_outermost_heavy_atom_ang": 1.8, "rerun": "So r²SCAN and HSE06 were run again from r²SCAN's own ground state, which stops sooner, with less of that transfer, and those are the values here. Where a transfer is real, the first value may be the better one. PBEsol's correction for the images takes the new dipole too. At first r²SCAN gave 539.53 eV.", "doubt": "Its energy was slow to settle, probably as electrons drifted into a level that the hole pulls down. So every functional's value may include some or all of that transfer, and a measured line may be split, or lie higher. ", "binding_energy_eV": {"r²SCAN": 539.83, "HSE06": 539.95, "PBEsol": 539.74}, "shifts": [{"from": "free H2O2's O bonded to H and O", "eV": {"r²SCAN": -1.05, "HSE06": -0.94, "PBEsol": -1.23}, "initial-state_part_in_r²SCAN_eV": 1.66, "final-state_part_in_r²SCAN_eV": -2.71}], "in_r²SCAN": {"bader_charge_without_and_with_the_hole_e": [-0.89, -0.61], "species'_gain_of_bader_electrons_with_the_hole": 0.46, "correction_for_the_hole's_images_already_included_eV": 3.44}}, {"line": "O 1s", "atom": "O2", "which_is": "O in H2O2, bonded to H and O", "atoms_like_it_with_itself": 1, "bond_lengths_ang": {"H": [1.08], "O": [1.47]}, "hydrogen_bonds": ["donated to N, 1.51 Å from the H"], "height_over_the_clean_face's_outermost_heavy_atom_ang": 2.2, "rerun": "So r²SCAN and HSE06 were run again from r²SCAN's own ground state, which stops sooner, with less of that transfer, and those are the values here. Where a transfer is real, the first value may be the better one. PBEsol's correction for the images takes the new dipole too. At first r²SCAN gave 537.09 eV.", "doubt": "Its energy was slow to settle, probably as electrons drifted into a level that the hole pulls down. So every functional's value may include some or all of that transfer, and a measured line may be split, or lie higher. ", "binding_energy_eV": {"r²SCAN": 537.29, "HSE06": 537.64, "PBEsol": 537.16}, "shifts": [{"from": "free H2O2's O bonded to H and O", "eV": {"r²SCAN": -3.58, "HSE06": -3.25, "PBEsol": -3.81}, "initial-state_part_in_r²SCAN_eV": -0.2, "final-state_part_in_r²SCAN_eV": -3.38}], "in_r²SCAN": {"bader_charge_without_and_with_the_hole_e": [-0.58, -0.34], "species'_gain_of_bader_electrons_with_the_hole": 0.59, "correction_for_the_hole's_images_already_included_eV": 3.42}}, {"line": "Al 2p3/2", "atom": "Al3", "which_is": "surface Al bonded to 3 N, and to O of the species", "atoms_like_it_with_itself": 1, "bond_lengths_ang": {"N": [1.79, 1.87, 1.87], "species O": [1.91]}, "height_over_the_clean_face's_outermost_heavy_atom_ang": -0.1, "binding_energy_eV": {"r²SCAN": 78.09, "HSE06": 78.0, "PBEsol": 78.02}, "shifts": [{"from": "the substrate's own line", "eV": {"r²SCAN": 0.56, "HSE06": 0.59, "PBEsol": 0.54}, "initial-state_part_in_r²SCAN_eV": 0.28, "final-state_part_in_r²SCAN_eV": 0.28}], "in_r²SCAN": {"bader_charge_without_and_with_the_hole_e": [2.41, 2.72], "correction_for_the_hole's_images_already_included_eV": 3.25}}], "agreement_of_the_functionals": {"shifts_whose_sign_they_agree_on": 3, "shifts_whose_sign_they_disagree_on": 0, "their_mean_span": "0.30 eV, or 17% of the shifts' mean size"}, "clean_face's_top_atoms'_binding_energies_in_r²SCAN_eV": ["Al bonded to 3 N, 0.2 Å deep: 78.31", "Al bonded to 4 N, 0.8 Å deep: 77.14"], "structure": {"about": "In Å, with z along the outward normal. The atoms with lines are numbered, and the rest of the species and the slab's nearest atoms follow.", "cell_ang": [[10.556, 0.0, 0.0], [-4.685, 8.773, 0.0], [0.0, 0.0, 22.0]], "atoms": ["O1 0.00 0.00 0.00", "O2 0.04 -1.41 0.42", "Al3 -0.38 0.44 -1.82", "H 0.57 -1.85 -0.43", "H -0.63 0.38 0.62", "N 1.11 -2.39 -1.72", "N -1.23 2.01 -1.75", "N -1.41 -0.92 -2.60", "N 1.31 0.53 -2.61", "Al -0.55 -2.60 -2.55", "Al 2.22 -1.12 -2.53", "Al -0.14 3.24 -2.53", "Al -2.86 1.78 -2.52", "Al 1.95 -3.95 -1.97", "Al -1.70 -0.37 -4.42", "Al 1.01 1.08 -4.42", "Al 2.33 1.91 -1.97", "Al -3.12 -1.01 -1.96", "N -1.61 -3.85 -1.76", "N 0.13 2.75 -4.40", "N -2.61 1.29 -4.40", "N -0.06 -0.18 -5.30", "N 1.51 3.46 -1.76", "N -3.96 0.53 -1.76"]}, "run_times": ["the ground state of a slab in VASP, in PBEsol and then r²SCAN and then HSE06, with its answer to a field (100 atoms): 601 s on 16 vCPUs (AMD EPYC).", "a core hole of a slab in VASP, in PBEsol and then r²SCAN and then HSE06, 3 runs (100 atoms): 335 to 575 s each on 16 vCPUs (Intel Xeon).", "a core hole of a slab in VASP, in r²SCAN and then HSE06, 2 runs (100 atoms): 414 to 460 s each on 16 vCPUs (AMD EPYC, Intel Xeon)."]}